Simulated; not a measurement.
{"formula": "BaTiO3", "space_group": "P4mm", "property": "a dopant's or impurity's charge states, levels and formation energy", "of": {"defect": "interstitial Li"}, "series": ["Guests between the atoms in BaTiO3 (P4mm)", "Li between the atoms in different crystals"], "results": {"r²SCAN": {"method": {"name": "r²SCAN supercell at one k-point, searched from several starting structures in PBEsol, corrected for its size, and set against HSE06's band edges, with the energies of the states that are stable or nearly so from a larger supercell of 130 atoms", "program": "VASP 6.6.1 for the supercells and the alignment of the band edges, and our DFT code for the host's permittivities, gap in HSE06 and competing phases, with our own scripts for the search, the relaxations and the size correction", "known_error": "As it's run here, against 10 measured levels of interstitials (all in Si or Ge), this method was 0.08 eV off on average, or 7% of the gap (18% at worst), where guessing mid-gap is 27% off. Any that it didn't find in the gap (2) count as at its edge. That passed our mark. The tests of the method as it's run here weren't blind: the calculation, and our rules for which values count, were refined after results on those cases had been seen, though nothing was fitted to them. Formation energies were checked only for 8 interstitial 3d metals in Si, and were 0.43 eV (16%) from measured ones on average, and mostly too low.", "formation_energies": "They are VASP's, all lowered by 0.15 eV, which is our DFT code's difference from it on single points at a charge of +1, each with its own elements. That is because VASP's PAW files here are lighter."}, "values": {"host_band_gap_in_HSE06_eV": 3.31, "stable_charges": [1, 0], "transition_levels": [{"charges": "+1/0", "rests_on": "a hydrogen-like model with r²SCAN's band mass", "above_valence_band_eV": 3.31, "below_conduction_band_eV": 0.0, "kind": "shallow donor"}], "formation_energy_with_fermi_level_at_valence_band_top_eV": {"+1": -2.23, "0": 1.08}, "formation_energy_with_fermi_level_in_mid_gap_eV": -0.58, "growth_for_these_energies": {"favours_the_defect": "most", "chemical_potentials_from_elements_at_0_K_eV": {"Li": -0.43}, "in_equilibrium_with": ["solid LiTiO₂ from the Materials Project", "solid Ba₂TiO₄ from the Materials Project"]}}, "bader_charges": {"method": "Bader's partition of r²SCAN's density in our DFT code, on VASP's structures and spins, in units of e. They are usually much smaller than formal charges.", "by_the_cell's_charge": {"+1": {"guest": 0.87, "nearest_neighbours": [{"element": "O", "count": 4, "mean_charge": -1.34, "in_the_perfect_crystal": -1.3}]}}}, "second_code": {"method": "Our DFT code repeated the stable states in r²SCAN as single points on VASP's structures and spins, with its own PAW files and its own energies of the elements. It then searched each for a lower electronic state, with the spin free and the atoms held. The structures, the band edges, any change in a larger supercell and any hydrogen-like estimate are taken from the first calculation, so those aren't checked.", "formation_energy_from_the_elements_in_mid_gap": {"dft_eV": -1.01, "difference_as_percent": -17.5}, "search_by_charge": {"+1": "It found no state more than 0.05 eV lower."}}}, "HSE06": {"method": {"name": "HSE06 supercell at one k-point, with the atoms relaxed from where r²SCAN left them after a search in PBEsol, and corrected for its size, with r²SCAN's changes of energy in a larger supercell of 130 atoms", "program": "Our DFT code, after the semilocal runs in VASP 6.6.1, with our own scripts for the search, the relaxations and the size correction", "known_error": "As it's run here, against 9 measured levels of interstitials (all in Si or Ge), this method was 0.13 eV off on average, or 12% of the gap (28% at worst), where guessing mid-gap is 26% off. Any that it didn't find in the gap (2) count as at its edge. That missed our pass mark, since it lacked over a fifth of the levels. It gave no value for 1 more. The tests of the method as it's run here weren't blind: the calculation, and our rules for which values count, were refined after results on those cases had been seen, though nothing was fitted to them."}, "values": {"host_band_gap_eV": 3.35, "stable_charges": [1, 0], "transition_levels": [{"charges": "+1/0", "rests_on": "a hydrogen-like model with r²SCAN's band mass", "above_valence_band_eV": 3.35, "below_conduction_band_eV": 0.0, "kind": "shallow donor"}]}}, "DD-RSH-CAM": {"method": {"name": "DD-RSH-CAM supercell at one k-point, with the atoms relaxed from where r²SCAN left them after a search in PBEsol, and corrected for its size, with r²SCAN's changes of energy in a larger supercell of 130 atoms", "program": "Our DFT code, after the semilocal runs in VASP 6.6.1, with our own scripts for the search, the relaxations and the size correction", "known_error": "As it's run here, against 9 measured levels of interstitials (all in Si or Ge), this method was 0.23 eV off on average, or 20% of the gap (54% at worst), and mostly too high, where guessing mid-gap is 26% off. Any that it didn't find in the gap (2) count as at its edge. That missed our pass mark, since it lacked over a fifth of the levels. It gave no value for 1 more. The tests of the method as it's run here weren't blind: the calculation, and our rules for which values count, were refined after results on those cases had been seen, though nothing was fitted to them."}, "values": {"host_band_gap_eV": 4.31, "stable_charges": [1, 0], "transition_levels": [{"charges": "+1/0", "above_valence_band_eV": 3.65, "below_conduction_band_eV": 0.67}], "capture_of_a_carrier": {"charge_before": 0, "captures": "hole", "zero_phonon_line_eV": 3.65, "relaxation_energy_eV": 0.82, "mean_phonon_energy_meV": 84, "huang_rhys_factor": 9.8, "classical_barrier_to_nonradiative_capture_eV": 2.42, "emission_peak_if_radiative_eV": 2.82, "emission_width_at_300_K_eV": 0.64}}}}, "formation_energy_from_the_elements_in_mid_gap": {"about": "The guest comes from its element at 0 K, and any atom that it replaces returns to its own, so no compound limits their chemical potentials. The Fermi level is in the middle of HSE06's gap, and each method has its own lowest charge there. The elements have r²SCAN's structures and magnetic orders in each method, but for weak moments and moves worth under 0.05 eV, and any change that r²SCAN found in a larger supercell is added in each. Unless it's noted otherwise, the r²SCAN and rev-vdW-DF2 values are VASP's, shifted by our DFT code's difference from it on single points in r²SCAN. The HSE06 value comes from the same code and supercells as its levels, with no dispersion forces. The rev-vdW-DF2 value comes from single points in VASP on r²SCAN's structures and spins, at each charge within 0.5 eV of the lowest in r²SCAN. HSE06's and rev-vdW-DF2's formation energies haven't been checked against measurements.", "r²SCAN": {"program": "VASP, shifted towards our DFT code", "charge": 1, "energy_eV": -1.01}, "HSE06": {"program": "our DFT code", "charge": 1, "energy_eV": -1.05, "by_charge_with_fermi_level_at_valence_band_top_eV": {"+1": -2.72}}, "rev-vdW-DF2": {"program": "VASP, shifted towards our DFT code", "charge": 1, "energy_eV": -0.85}, "agreement": {"on_the_sign": "they agree", "spread_eV": 0.2, "spread_as_percent_of_the_mean_size": 21}}, "explaining_quantities": {"about": "These are for the first supercell, and the charges that came out stable, except those whose energy is only an estimate. Each functional relaxes from the last one's structure, and stops once it's predicted to gain under 8 meV more (16 in r²SCAN, after its first step), so distances may be a few hundredths of an Å off its own minimum, or still the last one's. One k-point can split bonds that should be equal, by as much as 6% for a soft centre in a narrow gap, and so a splitting of that size doesn't show a real distortion. A guest's move off its site may be false too. Orbitals are Kohn–Sham ones at the supercell's one k-point, which misses the band edges, and count from that functional's own valence-band top with no correction for the cell's charge, so they aren't transition levels. The nearest atoms needn't all be bonded.", "host_band_edges_on_r²SCAN's_structure_with_the_mean_potentials_aligned": {"r²SCAN": {"valence_band_top_eV": 0.0, "conduction_band_bottom_eV": 2.18}, "HSE06": {"valence_band_top_eV": -0.72, "conduction_band_bottom_eV": 2.58}}, "r²SCAN": {"moments_and_shares": "within VASP's atomic spheres", "by_charge": {"+1": {"nearest_atoms_Å": {"O": [1.91, 1.91, 1.91, 1.92], "Ba": [2.36]}, "largest_move_of_a_host_atom_Å": 0.35, "the_cell's_moment_μB": 0, "highest_filled_orbital": {"eV": -0.33, "percent_on_the_guest": 0}, "lowest_empty_orbital": {"eV": 2.52, "percent_on_the_guest": 0}}}}, "HSE06": {"moments_and_shares": "Hirshfeld's and Voronoi's, in our DFT code", "by_charge": {"+1": {"nearest_atoms_Å": {"O": [1.91, 1.91, 1.91, 1.91]}, "largest_move_of_a_host_atom_Å": 0.39, "the_cell's_moment_μB": 0, "highest_filled_orbital": {"eV": -0.33, "percent_on_the_guest": 0}, "lowest_empty_orbital": {"eV": 3.77, "percent_on_the_guest": 0}}}}, "DD-RSH-CAM": {"moments_and_shares": "Hirshfeld's and Voronoi's, in our DFT code", "by_charge": {"+1": {"nearest_atoms_Å": {"O": [1.91, 1.91, 1.91, 1.91]}, "largest_move_of_a_host_atom_Å": 0.39, "the_cell's_moment_μB": 0, "highest_filled_orbital": {"eV": -0.35, "percent_on_the_guest": 0}, "lowest_empty_orbital": {"eV": 4.74, "percent_on_the_guest": 0}}, "0": {"nearest_atoms_Å": {"O": [1.89, 1.89, 1.9, 1.91]}, "largest_move_of_a_host_atom_Å": 0.42, "the_cell's_moment_μB": 1, "moment_on_the_guest_μB": 0.0, "highest_filled_orbital": {"eV": 1.71, "percent_on_the_guest": 0}, "lowest_empty_orbital": {"eV": 4.65, "percent_on_the_guest": 0}}}}}, "structure": {"host": {"relaxed_in": "r²SCAN", "relaxed_by": "our DFT code", "cell": {"a": 3.972, "c": 4.113}, "sites": [["Ba", "1a", 0, 0, 0], ["Ti", "1b", 0.5, 0.5, 0.4818], ["O", "1b", 0.5, 0.5, 0.0394], ["O", "2c", 0.5, 0, 0.5223]], "starting_structure": "a measured one from the Crystallography Open Database"}, "defect_in_r²SCAN": {"supercell_vectors_Å": [[-3.972, -7.944, -4.113], [3.972, -7.944, 4.113], [-7.944, 3.972, 4.113]], "the_16_nearest_atoms_from_the_guest_by_charge_Å": {"+1": [["O", 1.91, 0.01, 0.04], ["O", 0.01, -1.91, 0.03], ["O", -0.01, 1.91, 0.05], ["O", -1.92, 0.0, 0.05], ["Ba", -0.01, 0.01, 2.36], ["Ba", -0.05, -0.01, -2.4], ["Ti", 1.95, 1.98, -0.13], ["Ti", 1.94, -2.0, -0.14], ["Ti", -2.02, 1.99, -0.13], ["Ti", -2.03, -1.99, -0.12], ["O", 1.95, 1.97, -1.96], ["O", 1.96, -1.98, -1.98], ["O", -1.99, 1.98, -1.96], ["O", -1.99, -1.98, -1.97], ["O", -1.98, -1.97, 2.17], ["O", 1.97, -1.98, 2.2]]}}}, "notes": {"on all the methods": ["By its imaginary polar vibration the perfect crystal would distort at 0 K, and these numbers are for the undistorted form.", "Charges from +1 to −1 were calculated, in a supercell of 60 atoms whose images lie 9.8 Å apart. There, at one mean-value k-point, away from Γ, VASP relaxed 35 defect structures with PBEsol, and then, with r²SCAN, the best at each charge that the defect held. A relaxation stops, often at its first step in the second functional, once it is predicted to gain under 4 meV more in the first or 8 meV in the second (16 after its first step), and that gain is counted. One that runs out of steps may have up to 50 meV left. The size correction (after Kumagai and Oba) uses a static permittivity taken as 21 to over 200 by axis. In our DFT code's perturbation theory with r²SCAN a polar vibration is imaginary, at 130i cm⁻¹, so the crystal has no static permittivity of its own, and that vibration is taken as real and very soft. Of the structures in PBEsol, 24 began from random places, at a charge of +1. An earlier best structure at each such charge was also relaxed further in PBEsol, towards a tolerance of 0.2 meV. Where PBEsol left other forms near the best there, the lowest few were relaxed in r²SCAN too. That stage found no clearly lower state that is counted.", "Only its likeliest places and some random ones were calculated, so a lower one may have been missed.", "A guest that takes a host atom's site, and leaves that atom between the others, can count as this defect too, but the search often misses such forms. The values aren't compared with those of the two as separate defects, which may cost less.", "Only the nearest neighbours are listed, so longer bonds may be left out.", "Every value leaves out spin–orbit coupling, which in r²SCAN hardly changes the host's gap.", "The host was relaxed with its symmetry kept. On a coarser k-mesh that both codes took, VASP's gap with the supercell's PAW files differs from our DFT code's in HSE06 by −0.095 eV (−2.9%), and in DD-RSH-CAM by −0.104 eV (−2.4%). The conduction-band bottom is set by our DFT code's gap, so depths below it from VASP's cells would change by as much against VASP's own.", "DD-RSH-CAM's share of exact exchange comes from the electronic permittivity in r²SCAN, and wasn't made self-consistent. Fitted to the screening in the random-phase approximation on r²SCAN's bands, its inverse range is 1.45 Å⁻¹.", "The search can still miss a lower structure. In 91 settled defects of a random sample, twelve further random starting structures at each charge that they held lowered the least energy at some Fermi level by over 0.1 eV in 11, in r²SCAN's first supercell. The median of those falls was 0.4 eV (17% of the gap), and the largest 1.9 eV. Counting unstable charges too, 27 of 424 states fell by over 0.1 eV. This record's search had one more round than was tested there, and how often that still misses a structure wasn't measured.", "To scale any error here, 0.1 eV is 3% of this crystal's gap in HSE06. The tests and other runs of ours that the methods' notes cite mostly used earlier builds of the programs."], "on r²SCAN": ["Aligned by the mean electrostatic potential, HSE06's valence-band top lies 0.73 eV below r²SCAN's, and its conduction-band bottom 0.40 eV above r²SCAN's, whose gap is 2.18 eV with the supercell's settings. Unless it is said below, a deep level stays put while those edges move, so its depth changes by that edge's shift.", "With r²SCAN, VASP also relaxed the states that are stable or nearly so in a larger supercell, of 130 atoms whose images lie 12.6 Å apart, and corrected them likewise. That changed their energies by −0.02 eV at +1. The results include those changes, while the structures are the first cell's. Any other charge takes the change of the nearest one that was repeated. Counting from the valence-band top, the first cell alone gave (+1/0) shallow, under 0.01 eV from the conduction-band bottom by a hydrogen-like model.", "The level (+1/0) is shallow: no deeper state of its electron was found by a search that began in PBEsol, and a hydrogen-like model with a calculated band mass of 0.67 free-electron masses binds it by under 0.01 eV.", "At a charge of +1, it has 4 O at 1.91 Å.", "From its element at 0 K, whatever else that would form, it costs 0.43 eV less.", "O₂ is taken as no richer than at 1000 K and 1 bar, and all else is at 0 K. With the Fermi level less than 2.23 eV above the valence-band top its energy is below zero, so it would form until it had pushed the Fermi level back.", "In such a compound of Ti, HSE06's gap may be too wide as well as too narrow, and the levels' depths err with it. The edges' error also passes into the formation energies of charged states, and of those with a shallow or localised carrier.", "The chemical potentials rest on energies at 0 K in r²SCAN, by our DFT code, of the elements, the host and any competing phases, each relaxed within its symmetry and searched for lower magnetic states in small cells. Those phases were picked from lists of known and predicted crystals by earlier calculations and learned potentials' estimates, so one may have been missed. Unmeasured cells that seem to be only the host with a little of the guest weren't counted."], "on HSE06": ["Our DFT code then relaxed the perfect cell and two of the defect's structures in HSE06, on the same lattice. The perfect cell's atoms moved by up to 0.03 Å, which gained 0.16 eV, and the defect's structures were given the same moves beforehand. The valence-band top and the gap of 3.35 eV are HSE06's by our DFT code for the crystal's own cell, whose atoms were relaxed likewise, but on a k-mesh and with its symmetry kept. That widened the gap by 0.04 eV.", "At each structure's end our DFT code searched for a lower electronic state, with the net spin free. The atoms were held in that search, so it can miss a state that is lower only once they have moved. For the states that count it found none more than 0.03 eV lower.", "With r²SCAN, VASP also relaxed the states that are stable or nearly so in a larger supercell, of 130 atoms whose images lie 12.6 Å apart, and corrected them likewise. That changed their energies by −0.02 eV at +1. HSE06 wasn't run in that cell, and its energies at those charges are given the same changes. Any other charge takes the change of the nearest one that was repeated.", "As the Fermi level rises through the gap, the defect's charge goes from +1 to 0. (+1/0) is shallow: no deeper state of its electron was found, and a hydrogen-like model with a calculated band mass of 0.67 free-electron masses binds it by under 0.01 eV. No negative state was found to be stable in the gap.", "Counting from the valence-band top, the study from r²SCAN's energies, in HSE06's gap of 3.31 eV on r²SCAN's structure, has (+1/0) shallow, under 0.01 eV from the conduction-band bottom by a hydrogen-like model.", "At a charge of +1, it has 4 O at 1.91 Å.", "In HSE06 some of the charge is in a band at a charge of 0, so that state is left out.", "The defect's own relaxation in HSE06 gained 0.03 eV at +1.", "These further numbers aren't settled. A state at a charge of 0 isn't counted, since some of the charge is in a band. If it is counted, then by HSE06's own states, at +1 and 0, (+1/0) lies 0.18 eV inside the conduction band. The energy of so spread an electron depends on the cell. At its one k-point, the perfect crystal's lowest empty level lies 0.39 eV above the conduction-band bottom, and the electron gains up to 0.17 eV by exchange with itself.", "A shallow level's depth isn't the hybrid's own, since the model takes the mass and permittivity that the study in r²SCAN used. In such a compound of Ti, HSE06's gap may be too wide as well as too narrow, and the levels' depths err with it."], "on DD-RSH-CAM": ["Our DFT code then relaxed the perfect cell and two of the defect's structures in DD-RSH-CAM, on the same lattice. The perfect cell's atoms moved by up to 0.04 Å, which gained 0.24 eV, and the defect's structures were given the same moves beforehand. The valence-band top and the gap of 4.31 eV are DD-RSH-CAM's by our DFT code for the crystal's own cell, whose atoms were relaxed likewise, but on a k-mesh and with its symmetry kept. That widened the gap by 0.05 eV. DD-RSH-CAM's share of exact exchange falls from 100% at short range to 18% at long range, which is the inverse of the crystal's electronic permittivity, and is half way between at 0.3 Å. Where a band edge is made of d levels whose shell isn't full, DD-RSH-CAM's gap can be far too wide: by 1 to 3 eV in the monoxides from MnO to NiO (Liu et al., 2020, J. Phys.: Condens. Matter 32, 015502). In our tests it is 0.7 eV too wide in TiO₂, whose shell is empty, and in LiCoO₂, whose cobalt has no moment, it is 6.5 eV where HSE06 gives 4.2.", "At each structure's end our DFT code searched for a lower electronic state, with the net spin free. The atoms were held in that search, so it can miss a state that is lower only once they have moved. For the states that count it found none more than 0.03 eV lower.", "With r²SCAN, VASP also relaxed the states that are stable or nearly so in a larger supercell, of 130 atoms whose images lie 12.6 Å apart, and corrected them likewise. That changed their energies by −0.02 eV at +1. DD-RSH-CAM wasn't run in that cell, and its energies at those charges are given the same changes. Any other charge takes the change of the nearest one that was repeated.", "As the Fermi level rises through the gap, the defect's charge goes from +1 to 0. (+1/0) lies 3.65 eV above the valence-band top and 0.67 eV below the conduction-band bottom. No negative state was found to be stable in the gap.", "Counting from the valence-band top, the study from r²SCAN's energies, in HSE06's gap of 3.3 eV, has (+1/0) shallow, under 0.01 eV from the conduction-band bottom by a hydrogen-like model.", "At a charge of +1, it has 4 O at 1.91 Å. At a charge of 0, with one unpaired electron and 81% of the atoms' spin on one Ti, it has 4 O at 1.90 Å.", "The defect's own relaxation in DD-RSH-CAM gained 0.04 eV at +1 and 0.62 eV at 0.", "At a charge of 0 the defect can capture a hole from the valence-band top, which frees 3.65 eV. The atoms then move, by 1.8 amu^½ Å in mass-weighted distance, and give 0.82 eV to phonons, so the emission peaks at 2.82 eV. Of that relaxation, 0.03 eV is the correction for the cell's size, mostly for the ions' polarisation beyond it. The motion and its forces are only those within the cell. By the forces that set off that motion, the phonons' mean energy is 84 meV, and so the Huang–Rhys factor is 9.8. That makes the band 0.62 eV wide at half its height in the cold, and 0.64 eV at 300 K. The two states' parabolas cross 2.4 eV up, which is the classical barrier to capture without light. Any error in DD-RSH-CAM's gap passes into these energies. Stiff modes rule the phonons' mean energy, so the Huang–Rhys factor is a lower bound. This hybrid's light, as it's calculated here, wasn't checked against measurement."]}, "run_times": ["HSE06 single point, with a search for lower states, in our DFT code (60 atoms): 391 s on 8 vCPUs (Intel Xeon).", "HSE06 relaxation, with a search for lower states, in our DFT code, 3 runs (60 to 61 atoms): 375 to 1,030 s each on 8 vCPUs (Intel Xeon).", "HSE06 band edges of the host in our DFT code (5 atoms): 8 s on 16 vCPUs (AMD EPYC).", "HSE06 relaxation of the host's own cell in our DFT code (5 atoms): 14 s on 8 vCPUs (AMD EPYC).", "HSE06 band edges of the host in our DFT code (5 atoms): 40 s on 8 vCPUs (Intel Xeon).", "DD-RSH-CAM single point, with a search for lower states, in our DFT code, 2 runs (60 to 61 atoms): 160 to 633 s each on 8 vCPUs (Intel Xeon).", "DD-RSH-CAM relaxation, with a search for lower states, in our DFT code, 3 runs (60 to 61 atoms): 456 to 3,773 s each on 8 vCPUs (AMD EPYC, Intel Xeon).", "DD-RSH-CAM band edges of the host in our DFT code (5 atoms): 9 s on 16 vCPUs (AMD EPYC).", "DD-RSH-CAM relaxation of the host's own cell in our DFT code (5 atoms): 21 s on 8 vCPUs (AMD EPYC).", "DD-RSH-CAM band edges of the host in our DFT code (5 atoms): 21 s on 8 vCPUs (AMD EPYC).", "HSE06 single point of a reference in our DFT code (1 atoms): 10 s on 8 vCPUs (AMD EPYC).", "r²SCAN single point, with a search for lower states, in our DFT code, 2 runs (60 to 61 atoms): 28 to 39 s each on 8 vCPUs (AMD EPYC).", "r²SCAN single point of a reference in our DFT code (1 atoms): 3 s on 8 vCPUs (AMD EPYC)."]}